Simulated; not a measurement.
{"film": "amorphous In–Ga–Zn oxide (In:Ga:Zn = 1:3:2)", "defect": "an added H₂ molecule", "method": "Plane-wave PAW DFT in our DFT code, at the one k-point (¼, ¼, ¼) and at the film's own fixed lattice. r²SCAN found the structures, with the middle of a smooth cutoff at 330 eV in the searches and then at 540 eV. HSE06, DD-PBE0 and HISS are single points at those structures, at 510 eV. DD-PBE0 has 1/ε∞ = 0.294 of exact exchange, by the film's calculated ε∞, and HISS is a double range-separated hybrid. An even number of electrons was relaxed without spin, and then tested for a lower magnetic state in r²SCAN, but in the hybrids only at saddles with a narrow gap. \"HSE06, relaxed\" is no single point, but has each structure converged again in HSE06. At each charge DFT relaxed starting structures about the site, and for a full shell that stayed there a learned potential proposed more. The lowest form at the site was taken, which needn't be the lowest in the cell. Where hops were searched, it then settled, step by step, into any lower minimum that it reaches with its electrons kept, either over less than 0.2 eV or, if that minimum is no hop away, by a way no higher than its lowest hop. Values are for the settled form unless they say otherwise. Only intact H₂ was searched, and a split pair may lie lower. Its turning is treated as a harmonic vibration, which is crude in a wide void. A formation energy has the Fermi level at the conduction edge, counts O from ½O₂ and H from ½H₂ at rest, and has Kumagai and Oba's correction for a charge's images. A level (q/q′) is the Fermi level at which those charges tie. Levels are counted from the same method's conduction edge in the perfect cell, with its atoms at rest, so a negative one is in the gap and a positive one in the band. A hop moves an O or H by over 1.5 Å to another site, or changes what an H is bonded to. It keeps any trapped electrons at every minimum and saddle on its way, and in r²SCAN has a barrier back of at least 0.15 eV. Its barrier is r²SCAN's highest saddle over the start, with no zero-point energy or correction for images. Where it has several, those within 0.1 eV of that one were tested too, and some lower ones, as where its prefactor is large. Its rate adds the waiting time over any of them that lengthens the wait by a quarter or more in some method. An untested one may still be the slowest. A rate is along that one way, and counts no time in any minimum but the start. A hop's end may fall further. A single hop may be undone, so these aren't the activation energies of diffusion. Rates are from harmonic transition-state theory with quantum modes and no thermal expansion, times Skodje and Truhlar's tunnelling factor for a parabolic barrier. A prefactor is one saddle's rate divided by exp(−barrier/kT), so it includes the zero-point energy, which the barrier leaves out. Every method's rate has r²SCAN's prefactor, in which any other mode within 15 cm⁻¹ of zero counts as 15. A site that has no such form, as one that traps nothing, has no value. A hop is a site's lowest of its sort in r²SCAN, even where the defect would sooner ionise. A site has no value where none of that sort was converged, and may have none where its search suggests a lower one, so those that have one needn't be typical. Nor has it one in a method in which the hop is shallow, with a filled level at its start or a counted saddle over the conduction edge or within 0.3 eV of it. Two sites of a cell that give the same values, as where they lead to one form, count once. Each quantity is over the sites that have it in all the methods shown, and a method that lacks over a fifth of its sites isn't shown. Sites are grouped by the metals about the vacant site, the hydroxyl's O or the hydride, and for a level about the O that was taken out.", "film's_making": "The film is modelled by 8 cubic, periodic and stoichiometric cells of 168 atoms, with no surface and no hydrogen of their own. A learned potential cooled each from a melt, at 10 K/ps from 1,900 to 700 K, at no pressure. r²SCAN relaxed the cells to zero pressure, though a cube keeps a shear stress of about 1 GPa, and aged them: it put a vacancy (neutral, and +2) or a proton at each O, or a hydride beside each metal atom, relaxed, undid that and relaxed again, and kept any form that was over 0.04 eV lower with no O–O or metal–metal bond. A wider search can still find lower ones. A sputtered or ALD film isn't made so, and its structure may differ.", "known_errors": {"levels": "At 34 sites r²SCAN's search was repeated with twice the effort and another seed. Of their 60 forms, 49 kept their energy within 0.05 eV. Seven came out lower, by up to 0.4 eV (about 30% of r²SCAN's gap), and four higher, by up to 0.75. Forms in five compositions were relaxed again in cells eight times as large, in r²SCAN at the lower cutoff and with no new search. Some bare vacancies then gave their electrons to the band, and fell by 0.4 to 1.5 eV (30% of r²SCAN's gap or more), so the small cell can hold forms that a film wouldn't. They were all three neutral ones whose filled level lay within 0.3 eV of the conduction edge, three of 13 from there to 0.7, and seven of nine at +1 within 0.6, but none of 13 deeper forms. With electrons kept at the defect, 39 levels moved by 0.05 eV (root mean square; 4% of that gap), and 81 formation energies by 0.06, but 20 others, in which more than five atoms move over 0.5 Å, by 0.18 (15%). At the same structures, 16 r²SCAN levels differed in VASP by 0.04 eV, and 40 formation energies by 0.07 (root mean squares; 3 and 5% of the gap). From each method's conduction edge, 29 levels lay on average 0.57 eV higher in r²SCAN than in the RPA with G₀W₀'s edge, and 0.40 higher in HSE06 (19 and 14% of G₀W₀'s gap). DD-PBE0's and HISS's differed from the RPA's by 2 and 5% of it (root mean squares), though their gaps are 17% wider.", "hops": "At 34 sites r²SCAN's search was repeated with twice the effort and another seed. Of their 50 lowest barriers, 37 stayed within 0.05 eV. The rest moved by a median of 24%, and three several-fold, mostly as the defect began in another form. At the full cutoff and with opposite finite differences, 12 hops' r²SCAN prefactors moved by 0.08 of a decade (root mean square; 20%), but the harmonic approximation itself wasn't tested. Converged again in cells eight times as large, in r²SCAN at the lower cutoff, 61 barriers moved by 0.10 eV (root mean square; 12% of their mean), and most where the defect rearranges the film widely. Nine more had saddles whose filled level lay over r²SCAN's conduction edge or within 0.3 eV of it, and at least four of those ionised. Even with their electrons kept at the defect, the nine fell by 25% on average (17% in HSE06 at those structures), and two by over 75%. At the same structures, 31 r²SCAN barriers differed in VASP by 0.05 eV (root mean square; 6%). Against the RPA at the same structures, 36 barriers of defects with H were on average 12% lower in r²SCAN, and 7 to 8% in HSE06 and DD-PBE0, while HISS's scattered by 12%. For 24 of bare vacancies, the root mean square difference was 5% in HSE06 and DD-PBE0, 10% in r²SCAN and 14% in HISS."}, "lab_check": {"levels": "We found no measured energy of H₂ in such a film, so that is unchecked. In crystalline ZnO, r²SCAN's harmonic H–H stretch was 1.4% under the one that measured lines imply.", "hops": "We found no measured barrier or rate that is known to be this defect's, so these values are unchecked. Models of films' anneals and transistors' drift that were built on like calculations have missed their tests against measurements."}, "density_g/cm³": 5.48, "sites": "8 in 8 cells, each chosen beside its cell's widest void", "mean_gap_eV": {"r²SCAN": 1.67, "HSE06": 2.83, "DD-PBE0": 3.97, "HISS": 3.77, "HSE06, relaxed": 2.89}, "the formation energy at charge 0, where H₂ stays whole, in eV": {"sites": 8, "mean": {"r²SCAN": 0.11, "HSE06": 0.23, "DD-PBE0": 0.22, "HISS": 0.18, "HSE06, relaxed": 0.23}, "standard_deviation": {"r²SCAN": 0.1, "HSE06": 0.09, "DD-PBE0": 0.09, "HISS": 0.09, "HSE06, relaxed": 0.09}, "least": {"r²SCAN": 0.01, "HSE06": 0.12, "DD-PBE0": 0.11, "HISS": 0.07, "HSE06, relaxed": 0.12}, "most": {"r²SCAN": 0.26, "HSE06": 0.38, "DD-PBE0": 0.36, "HISS": 0.33, "HSE06, relaxed": 0.38}}, "the barrier of the lowest hop found at charge 0 (from H₂ to one H on metal and a hydroxyl), in eV": {"sites": 8, "mean": {"r²SCAN": 0.77, "HSE06": 0.81, "DD-PBE0": 0.84, "HISS": 0.95, "HSE06, relaxed": 0.81}, "standard_deviation": {"r²SCAN": 0.14, "HSE06": 0.16, "DD-PBE0": 0.17, "HISS": 0.21, "HSE06, relaxed": 0.16}, "least": {"r²SCAN": 0.51, "HSE06": 0.51, "DD-PBE0": 0.53, "HISS": 0.57, "HSE06, relaxed": 0.52}, "most": {"r²SCAN": 0.92, "HSE06": 1.0, "DD-PBE0": 1.03, "HISS": 1.15, "HSE06, relaxed": 1.0}}, "log10 of the rate per second of the lowest hop found at charge 0 (from H₂ to one H on metal and a hydroxyl), at 100 °C": {"sites": 7, "mean": {"r²SCAN": 3.0, "HSE06": 2.4, "DD-PBE0": 2.0, "HISS": 0.5, "HSE06, relaxed": 2.4}, "standard_deviation": {"r²SCAN": 1.7, "HSE06": 2.0, "DD-PBE0": 2.2, "HISS": 2.6, "HSE06, relaxed": 2.0}}, "log10 of the rate per second of the lowest hop found at charge 0 (from H₂ to one H on metal and a hydroxyl), at 250 °C": {"sites": 7, "mean": {"r²SCAN": 5.5, "HSE06": 5.2, "DD-PBE0": 4.8, "HISS": 3.8, "HSE06, relaxed": 5.1}, "standard_deviation": {"r²SCAN": 1.2, "HSE06": 1.5, "DD-PBE0": 1.6, "HISS": 1.9, "HSE06, relaxed": 1.4}}, "log10 of the rate per second of the lowest hop found at charge 0 (from H₂ to one H on metal and a hydroxyl), at 400 °C": {"sites": 7, "mean": {"r²SCAN": 7.0, "HSE06": 6.6, "DD-PBE0": 6.4, "HISS": 5.6, "HSE06, relaxed": 6.6}, "standard_deviation": {"r²SCAN": 0.9, "HSE06": 1.1, "DD-PBE0": 1.2, "HISS": 1.5, "HSE06, relaxed": 1.1}}, "the barrier of the lowest hop found at charge 0 (H₂ moves to another place), in eV": {"sites": 8, "mean": {"r²SCAN": 0.95, "HSE06": 0.94, "DD-PBE0": 0.94, "HISS": 0.93, "HSE06, relaxed": 0.95}, "standard_deviation": {"r²SCAN": 0.29, "HSE06": 0.29, "DD-PBE0": 0.29, "HISS": 0.3, "HSE06, relaxed": 0.28}, "least": {"r²SCAN": 0.49, "HSE06": 0.51, "DD-PBE0": 0.51, "HISS": 0.54, "HSE06, relaxed": 0.52}, "most": {"r²SCAN": 1.37, "HSE06": 1.36, "DD-PBE0": 1.37, "HISS": 1.37, "HSE06, relaxed": 1.36}}, "log10 of the rate per second of the lowest hop found at charge 0 (H₂ moves to another place), at 100 °C": {"sites": 8, "mean": {"r²SCAN": -1.0, "HSE06": -0.9, "DD-PBE0": -0.8, "HISS": -0.7, "HSE06, relaxed": -0.9}, "standard_deviation": {"r²SCAN": 4.0, "HSE06": 4.0, "DD-PBE0": 4.0, "HISS": 4.1, "HSE06, relaxed": 3.9}}, "log10 of the rate per second of the lowest hop found at charge 0 (H₂ moves to another place), at 250 °C": {"sites": 8, "mean": {"r²SCAN": 2.8, "HSE06": 2.9, "DD-PBE0": 3.0, "HISS": 3.0, "HSE06, relaxed": 2.9}, "standard_deviation": {"r²SCAN": 2.9, "HSE06": 2.8, "DD-PBE0": 2.8, "HISS": 2.9, "HSE06, relaxed": 2.8}}, "log10 of the rate per second of the lowest hop found at charge 0 (H₂ moves to another place), at 400 °C": {"sites": 8, "mean": {"r²SCAN": 4.9, "HSE06": 5.0, "DD-PBE0": 5.0, "HISS": 5.1, "HSE06, relaxed": 5.0}, "standard_deviation": {"r²SCAN": 2.3, "HSE06": 2.2, "DD-PBE0": 2.2, "HISS": 2.3, "HSE06, relaxed": 2.2}}}